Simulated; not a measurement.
{"formula": "SrLaRh2Ga4", "space_group": "Amm2", "property": "optical response and colour of a metal", "method": {"name": "r²SCAN", "program": "dft", "known_error": "In our tests on 21 metals, its reflectance near 633 nm missed the measured one by 4 percentage points in the median, but by 19 to 28 in copper, TiN and AuAl₂, and in an earlier test by 38 in VN."}, "notes": ["The spectrum is that of independent particles, without local fields or spin–orbit coupling. The free electrons' damping isn't calculated, but taken as 0.1 eV. The transitions between bands are smeared by 0.1 eV, and their lifetimes, which would smooth peaks and dips, are left out.", "A reflectance is a flat surface's at normal incidence, and the colour is that of its mirror reflection in daylight. They and ε are means over polarisations. The film is free-standing and has that mean ε, and the sunlight is AM1.5G. The sphere is far smaller than the wavelength, and a value for a range is a mean over photon energy.", "r²SCAN misplaces the f levels of La, so the transitions from or to them are unreliable.", "The lowest plasmon is taken as the first energy at which ε₁ rises through zero with an ε₂ under 2, or under 5 if that zero is sharp. The strongest peak of energy loss can lie far higher. Over 8 eV ε₁ often grazes zero, so the plasmon can be many eV wide, and another zero could have counted. Its energy hasn't been tested against measurement."], "values": {"unscreened_plasma_energy_of_free_electrons_eV": 3.92, "least_unscreened_plasma_energy_over_polarisations_eV": 3.42, "polarisation_of_plasmon_and_onset": "along b", "lowest_plasmon_eV": 13.37, "interband_onset_eV": null, "reflectance_percent": {"450 nm": 48, "550 nm": 49, "633 nm": 54, "650 nm": 56}, "permittivity_at_633_nm": {"ε1": -3.2, "ε2": 14}, "interband_ε2": {"0.5 eV": 73, "0.75 eV": 45, "1 eV": 30, "1.25 eV": 28, "1.5 eV": 22, "2 eV": 13, "3 eV": 11, "5 eV": 6.0}, "plasmonic_quality_−ε1/ε2_at_633_nm": 0.24, "colour_CIELAB": {"L*": 76, "a*": 4, "b*": 1, "C*": 4}, "sunlight_absorbed_by_an_opaque_piece_percent": 41, "daylight_through_a_10_nm_film_percent": 33, "width_of_hyperbolic_range_eV": 0.0, "absorption_of_a_small_sphere_in_water_um2_per_um3": {"400 to 700 nm": 20, "700 to 1350 nm": 5.9}, "mean_interband_ε2_from_800_to_2500_nm": 36}, "structure": {"cell": {"a": 7.329, "b": 4.188, "c": 10.702}, "sites": [["Sr", "2a", 0, 0, 0], ["La", "2b", 0.5, 0, 0.112], ["Rh", "2a", 0, 0, 0.2727], ["Rh", "2b", 0.5, 0, 0.847], ["Ga", "4c", 0.193, 0, 0.7237], ["Ga", "4c", 0.3045, 0, 0.3882]], "relaxed_in": "r²SCAN", "starting_structure": "a calculated one from the Open Quantum Materials Database"}, "ground_state": {"method": "r²SCAN", "program": "dft", "energy_above_hull_meV_per_atom": 61, "magnetic_order": "none"}, "notes_on_the_results": {"notes": ["The free electrons' plasma energy is 3.92 eV (4.0 along a, 4.3 along b and 3.4 along c). The plasmon is given for light polarised along b, where the crystal conducts best. That polarisation's ε₁ first rises through zero at 5.02 eV, but with an ε₂ of 6.6 that is too damped to count as a plasmon. The lowest zero that is sharp, or has little loss, is the plasmon at 13.37 eV.", "For light polarised along b, the ε₂ of the transitions between bands is already over 1 at 0.3 eV, the lowest energy that is looked at, so no onset is given. A clear window, in which it stays under 1 just above the plasmon, is looked for only where the plasmon lies under 5 eV.", "At 633 nm, by axis, ε is −2.9 + 11i along a, −8.0 + 12i along b and 1.2 + 17i along c. Depending on the polarisation, it reflects 50% along a, 62% along b and 50% along c, a contrast of 12 points.", "The absorption of a small sphere of it in water has no strong, clear peak between 0.5 and 5 eV, but rises to 75 μm² per μm³ by 5 eV. The sphere's plasmon needs ε₁ near −3.5 and a small ε₂.", "From 1.56 eV to 3.68 eV, ε₁ is negative for one polarisation and positive for another, and that is the widest of several such stretches. But to count as hyperbolic it has to be larger in size than ε₂ in both, and no such range is 0.05 eV wide. Within that stretch it comes nearest at 2.56 eV, where ε is 2.3 + 11i along a, −2.7 + 12i along b and −0.32 + 16i along c."]}, "run_times": {"this_property": ["r²SCAN single point with independent-particle optics (8 atoms, 384 k-points, 130 bands, k·p interpolation between the k-points): 4.0 min on 4 vCPUs (AMD EPYC)."]}}